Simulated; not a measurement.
{"formula": "BP", "space_group": "F-43m", "property": "the electronic and static permittivities, Born charges and optical vibrations at Γ", "method": {"name": "the dielectric response, starting from the crystal as relaxed in HSE06", "program": "our DFT code", "run_in": "HSE06", "as_run": ["Our DFT code calculated the response to a field and the vibrations at Γ by perturbation theory in HSE06, for the relaxed crystal."], "by_quantity": ["birefringence: HSE06, of the electrons alone, at long wavelengths; in size", "refractive index: HSE06, of the electrons alone, at long wavelengths"], "in_general": "Perturbation theory gives the electronic permittivity and, except in most magnets, the Born charges. Where it can't take the ground state's functional, another stands in. Harmonic vibrations give the ions' part. Against measurements, r²SCAN's electronic permittivity was typically 5% off (HSE06's 2%), at worst 31% high or 66% low, and the top frequency 3%. Across 120 crystals, r²SCAN's static permittivity was typically 4% off below 20, and 21% above. Our DFT code gives the electrons' response and force constants. A repeat uses VASP. Our own scripts take slopes where runs give only forces or Berry phases, impose symmetry and sum rules, find the modes, and apply Gonze and Lee's formulas."}, "notes": ["Our DFT code calculated the response to a field and the vibrations at Γ by perturbation theory in HSE06, for the relaxed crystal."], "values": {"electronic_permittivity": 8.35, "static_permittivity": 8.4, "refractive_index": 2.889, "birefringence": 0, "lowest_optical_vibration_at_Γ_in_cm⁻¹": 843, "highest_vibration_at_Γ_without_the_longitudinal_shift_in_cm⁻¹": 843, "highest_vibration_at_Γ_with_the_longitudinal_shift_in_cm⁻¹": 847}, "structure": {"cell": {"a": 4.525}, "sites": [["B", "4a", 0, 0, 0], ["P", "4c", 0.25, 0.25, 0.25]], "relaxed_in": "HSE06", "starting_structure": "a measured one from the Crystallography Open Database"}, "notes_on_the_results": {"notes": ["Electronic permittivity ε∞, with the ions held: 8.35. Well below the gap and above the vibrations, the mean gives a refractive index of 2.889.", "Born charges in e, as means over directions: B −0.48, P +0.48.", "Static permittivity, with the ions free and the cell held: 8.43. The ions' part comes from the vibration at 843 cm⁻¹, whose kinetic energy is 74% B and 26% P.", "Optical vibrations at Γ, without the longitudinal shift, in cm⁻¹: 843* (×3). Those marked * are infrared-active. With the field that a long polar wave brings, the highest frequency in any direction is 847 cm⁻¹."]}, "run_times": {"this_calculation": ["Our DFT code, HSE06 DFPT Γ-point phonons with their ground state (2 atoms, 7×7×7 k-mesh): 10 s on 16 vCPUs (Intel Xeon).", "Our DFT code, HSE06 single point (2 atoms, 5×5×5 k-mesh): 2 s on 16 vCPUs (Intel Xeon).", "Our DFT code, HSE06 DFPT permittivity and Born charges with their ground state (2 atoms, 5×5×5 k-mesh, 6×6×6 k-mesh for the field's response in a reduced basis, 4×4×4 k-mesh for the exact exchange in that response): 11 s on 16 vCPUs (Intel Xeon).", "Together these used 6.1 vCPU-minutes."]}}